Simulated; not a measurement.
{"formula": "Ba7Al4Ge9", "space_group": "Fmm2", "property": "surface energy and work function", "of": {"face": "(1 3 1)", "terminations": ["Ge, with Ge at 0.65 Å and Ba at 0.79 Å beneath it as cut", "Ba, with Ba at 0.72 Å and BaAlGe at 1.04 Å beneath it as cut"]}, "method": {"name": "r²SCAN on a slab", "program": "dft", "known_error": "In our r²SCAN tests, work functions were 0.2 eV too low on average and up to 0.7 (37 faces of 16 crystals), and five elements' mean surface energies within 21% of measurement; compounds' are untested."}, "notes": ["The surface stress is rough: in our test on one face of a metal, it went from 0.8 to 1.9 N/m with the mesh and the thickness.", "The cut isn't flat, but goes round some atoms.", "The slab's two sides differ, so its energy and stress are their means, and any pair of numbers is in the order of the terminations.", "The slab is bare and stoichiometric. A learned potential (PET-OMat) chose its cut and starting positions, from which r²SCAN relaxed it, with its middle held. A reconstruction may have been missed, and no other thickness was tried."], "values": {"mean_surface_energy_J_per_m2": 0.63, "work_function_eV": [3.65, 2.34], "mean_tensile_surface_stress_averaged_over_directions_N_per_m": 0.7, "outer_atoms_move_out_from_slab_middle_A": [{"Ge": -0.18}, {"Ba": -0.25}]}, "structure": {"cell": {"a": 10.395, "b": 25.778, "c": 8.7}, "sites": [["Ba", "4a", 0, 0, 0], ["Ba", "8b", 0.25, 0.25, 0.079], ["Ba", "16e", 0.2228, 0.1025, 0.3333], ["Al", "8c", 0, 0.0607, 0.626], ["Al", "8c", 0, 0.2002, 0.8349], ["Ge", "4a", 0, 0, 0.3892], ["Ge", "8c", 0, 0.145, 0.0674], ["Ge", "8c", 0, 0.1558, 0.5847], ["Ge", "8c", 0, 0.2031, 0.3195], ["Ge", "8d", 0.1899, 0, 0.6058]], "relaxed_in": "r²SCAN", "starting_structure": "a calculated one from the Materials Project", "slab": {"atoms": 40, "thickness_A": 10.5, "surface_cell": {"a": 6.78, "b": 16.4, "gamma": 95.6}}}, "ground_state": {"method": "r²SCAN", "program": "dft", "energy_above_hull_meV_per_atom": 2, "magnetic_order": "none"}, "notes_on_the_results": {"notes": ["The slab has a gap of 0.16 eV, at whose middle the Fermi level is taken.", "The cut breaks 17.2 Ba–Ge (3.35 to 3.86 Å), 7.2 Ba–Ba (4.17 to 4.41 Å), 4.5 Ba–Al (3.57 to 3.83 Å), 1.8 Ge–Ge (2.61 to 2.66 Å) and 0.9 Al–Ge (2.48 Å) bonds per nm², for the two new faces together.", "Another cut of this face gives 0.64 J/m², as the mean of its two sides."]}, "run_times": {"this_property": ["The learned potential PET-OMat, first guess at the structure, which DFT may not use (20 atoms): 9 s on 4 vCPUs (Intel Xeon).", "The learned potential PET-OMat, screening and relaxations of candidate slabs, 3 runs (at most 112 atoms): from 52 s (1 face) to 4.7 min (13 faces) on 16 vCPUs, summing to 7.0 min.", "r²SCAN relaxation in a fixed cell, 6 runs (cell with vacuum): from 55 s (20 atoms, 36 k-points, 7 steps) to 2.0 min (40 atoms, 18 k-points, 6 steps) on 16 vCPUs (AMD EPYC), summing to 10 min.", "r²SCAN single point, 10 runs: from 38 s (20 atoms, 64 k-points, cell with vacuum) to 3.9 min (40 atoms, 252 k-points) on 16 vCPUs (AMD EPYC), summing to 19 min.", "r²SCAN single point with band energies, 2 runs (40 atoms, 32 k-points, bands at 17 k-points, cell with vacuum): 2.8 min each on 16 vCPUs (AMD EPYC).", "Together these used 11 vCPU-hours.", "These runs were for 6 cuts of its faces together."]}}